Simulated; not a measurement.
{"formula": "Zr", "space_group": "P6_3/mmc", "property": "dilute substitutional solute", "of": {"solute": "Sc"}, "method": {"name": "r²SCAN supercell, relaxed in a fixed cell and corrected for its strain", "program": "dft", "known_error": "In pure non-magnetic metals, plain r²SCAN missed 22 measured heats of solution by 0.13 eV on average and up to 0.5, 32 changes of volume by 0.6 Å³ and up to 3.8, with transition metals' the worst, and 18 bindings with a vacancy by 0.07 eV and up to 0.2, and all three heats at saturation were 0.3 to 0.7 eV too high."}, "notes": ["One atom of Sc took the place of one of Zr in a supercell of 48 atoms that repeats every 10.3 Å, and the atoms were relaxed in the fixed cell.", "No site between the atoms was calculated. Each relaxation kept its starting symmetry, so a lower form with less would have been missed. Zero-point motion and the entropy of vibrations are left out."], "values": {"replaces": "Zr", "heat_of_solution_from_its_element_eV": -0.13, "heat_of_solution_at_saturation_eV": 0.05, "change_of_volume_Å3_per_solute_atom": 0.1, "strongest_binding_with_a_neighbouring_vacancy_eV": -0.03}, "structure": {"cell": {"a": 3.246, "c": 5.153}, "sites": [["Zr", "2c", "1/3", "2/3", 0.25]], "relaxed_in": "r²SCAN", "starting_structure": "a measured one from the Crystallography Open Database"}, "ground_state": {"method": "r²SCAN", "program": "dft", "energy_above_hull_meV_per_atom": 12, "magnetic_order": "none"}, "notes_on_the_results": {"notes": ["Its heat of solution is −0.13 eV, counted from hcp Sc (space group P6_3/mmc, ferromagnetic in r²SCAN, unlike the real metal; the moments lower it by about 40 meV per atom), so dissolving it gives off heat. At saturation the heat is 0.05 eV, with a chemical potential, counted from the element at 0 K, of −0.18 eV for Sc, in equilibrium with solid ScZr₈ (structure by analogy). That heat depends on how stable solid ScZr₈ really is, for which only a predicted structure was used. The higher that is, the less dissolves.", "Relaxing moves the nearest atoms: 12 Zr by under 0.01 Å on average. By the cell's stress and the host's bulk modulus, each atom of Sc would hardly change the crystal's volume, by 0.1 Å³. The Sc has next to no moment.", "Its binding energy with a vacancy of Zr at 3.19 Å is −0.03 eV, so they repel. There the Sc moves 0.06 Å towards the empty site. With other neighbours it is −0.06 eV for Zr at 3.25 Å. Each is counted from the solute and the vacancy in cells of their own, with every cell corrected for its strain.", "The remaining notes are on the crystal's structure and ground state.", "r²SCAN puts another form of this element lower, and its energy above the hull is measured from that."]}, "run_times": {"this_property": ["Choice of a supercell: 3 s on 16 vCPUs (AMD EPYC).", "r²SCAN single point, 3 runs (2 atoms, 3,600 k-points): 5 to 8 s each on 4 vCPUs (AMD EPYC), summing to 20 s.", "r²SCAN single point, 10 runs: from 66 s (48 atoms, 3×3×3 k-mesh, spin-polarised) to 5.2 min (47 atoms, 3×3×3 k-mesh, spin-polarised) on 16 vCPUs (AMD EPYC), summing to 29 min.", "r²SCAN relaxation in a fixed cell, 8 runs (3×3×3 k-mesh): from 31 s (48 atoms, 3 steps) to 80 s (47 atoms, 5 steps) on 16 vCPUs, summing to 7.5 min.", "Together these used 9.8 vCPU-hours.", "Its runs, timed or not, include those on the perfect crystal, but not any shared ones behind its elements' energies and its competing phases."]}}